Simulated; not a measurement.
{"formula": "Mg6PdPt2", "space_group": "P-3m1", "property": "relaxed structure and formation energy", "method": {"name": "r²SCAN", "program": "our DFT code", "known_error": "On alloys and other crystals with few anions or none in our tests, it missed measured formation enthalpies by 0.05 eV per atom and volumes by 1.5% on average. Its competing phases and elements may have used any of our builds. Put on one zero, their energies agreed within 0.13 meV per atom in nine of ten, but about one magnetic run in fifty ended in another state."}, "notes": ["A learned potential took the relaxation's first steps, and DFT finished it. No distortion of lower symmetry was looked for, except any that an order of spins or orbitals brings, so the crystal may be unstable against one.", "The values with spin–orbit coupling rest on a further run, with no atom moved. All the others leave it out. In our tests on six compounds, our DFT code and VASP differed by 0.01 eV per atom on average in the coupling's effect on the formation energy.", "The hull is built from a list of measured and predicted phases of these elements, in the same method. Most of those were relaxed by a learned potential and then loosely by DFT, which in a few left the potential's cell as it was.", "In our tests the cohesive energies of 22 transition metals missed by 0.4 eV per atom on average, and a compound carries its elements' errors in proportion.", "The states at the Fermi level are averaged over about 0.1 eV.", "A label such as Mg1 counts that element's sites, in the structure's order.", "The formation energy is relative to hcp Mg, fcc Pd (ferromagnetic in r²SCAN, unlike the real metal; the moments lower that metal by about 10 meV per Pd atom) and fcc Pt.", "Our list of phases has no other structure of this formula, so none was compared."], "structure": {"cell": {"a": 4.574, "c": 8.51}, "sites": [["Mg", "2c", 0, 0, 0.2996], ["Mg", "2d", "1/3", "2/3", 0.0886], ["Mg", "2d", "1/3", "2/3", 0.4344], ["Pd", "1a", 0, 0, 0], ["Pt", "2d", "1/3", "2/3", 0.7536]], "relaxed_in": "r²SCAN", "before_relaxation": {"source": "a calculated one from the Alexandria database", "space_group": "P-3m1", "cell": {"a": 4.603, "c": 8.615}, "sites": [["Mg", "2c", 0, 0, 0.2992], ["Mg", "2d", "1/3", "2/3", 0.0877], ["Mg", "2d", "1/3", "2/3", 0.4337], ["Pd", "1a", 0, 0, 0], ["Pt", "2d", "1/3", "2/3", 0.7513]]}}, "values": {"formation_energy_eV_per_atom": -0.622, "energy_above_hull_meV_per_atom": 59, "cohesive_energy_eV_per_atom": 3.48, "band_gap_eV": 0.0, "states_at_fermi_level_per_eV_per_atom": 0.34, "unenhanced_sommerfeld_coefficient_mJ_per_K2_per_mol_of_atoms": 0.8, "density_g_per_cm3": 6.92, "volume_Å3_per_atom": 17.13, "magnetic_order": "none", "formation_energy_with_spin_orbit_eV_per_atom": -0.605, "band_gap_with_spin_orbit_eV": 0.0, "states_at_fermi_level_with_spin_orbit_per_eV_per_atom": 0.35, "dimensions_of_bonding": 3, "is_polar": false, "nearest_neighbours_Å": {"Mg–Pd": 2.55, "Mg–Pt": 2.68}, "neighbours": {"Mg1": "1 Pd at 2.55 Å, 3 Pt at 2.68 Å and 6 Mg (3 at 2.88 and 3 at 3.19 Å)", "Mg2": "3 Pd at 2.75 Å, 4 Pt (1 at 2.85 and 3 at 2.96 Å) and 7 Mg (1 at 2.94, 3 at 3.04 and 3 at 3.19 Å)", "Mg3": "4 Pt (1 at 2.72 and 3 at 3.09 Å) and 7 Mg (3 at 2.87, 3 at 2.88 and 1 at 2.94 Å)", "Pd": "8 Mg (2 at 2.55 and 6 at 2.75 Å) [cube]", "Pt": "11 Mg at 2.68 to 3.09 Å"}, "shortest_distances_of_other_pairs_Å": {"Pd–Pt": 3.37}, "lowest_mixture_of_other_formulas": [{"formula": "Mg3Pt", "space_group": "P6_3cm", "share_of_atoms": 0.444, "formation_energy_eV_per_atom": -0.62, "structure_is_from": "the Materials Project"}, {"formula": "Mg2Pt", "space_group": "I4/mcm", "share_of_atoms": 0.333, "formation_energy_eV_per_atom": -0.739, "structure_is_from": "the Materials Project"}, {"formula": "MgPd", "space_group": "Pm-3m", "share_of_atoms": 0.222, "formation_energy_eV_per_atom": -0.717, "structure_is_from": "the Materials Project"}], "energy_above_that_mixture_meV_per_atom": 59}, "notes_on_the_results": {"notes": ["No lower state came from starting with parallel or opposed spins."]}, "run_times": {"relaxation_and_ground_state": ["The learned potential PET-MAD, first guess at the structure, which DFT may not use (9 atoms): 10 s on 4 vCPUs (AMD EPYC).", "Our DFT code, r²SCAN single point, 8 runs (9 atoms): from 6 s (243 k-points, light settings) to 18 s (726 k-points) on 4 vCPUs, summing to 89 s.", "Our DFT code, r²SCAN single point, 4 runs (18 atoms, 128 k-points, spin-polarised, light settings): 11 to 18 s each on 16 vCPUs (AMD EPYC), summing to 57 s.", "Our DFT code, r²SCAN relaxation (9 atoms, 320 k-points, 5 steps): 7 s on 16 vCPUs (AMD EPYC).", "Our DFT code, r²SCAN single point with band energies (9 atoms, 375 k-points, bands at 178 k-points): 8 s on 16 vCPUs (AMD EPYC).", "Our DFT code, r²SCAN single point with density of states (9 atoms, 196 k-points, 1,568-point k-mesh for the density of states): 7 s on 16 vCPUs (AMD EPYC).", "Our DFT code, r²SCAN+SOC single point with density of states (9 atoms, 196 k-points, 1,568-point k-mesh for the density of states): 14 s on 16 vCPUs (AMD EPYC).", "Together these used 31 vCPU-minutes."]}}